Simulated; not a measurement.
{"formula": "La2MnGa6", "space_group": "Fm-3m", "property": "relaxed structure and formation energy", "method": {"name": "r²SCAN", "program": "dft", "known_error": "On magnetic metals in our tests, it missed measured formation enthalpies by 0.08 eV per atom and volumes by 2% on average. Its competing phases and elements may have used any of our builds. Put on one zero, their energies agreed within 0.13 meV per atom in nine of ten, but about one magnetic run in fifty ended in another state."}, "notes": ["A learned potential took the relaxation's first steps, and DFT finished it. No distortion of lower symmetry was looked for, except any that an order of spins or orbitals brings, so the crystal may be unstable against one.", "The hull is built from a list of measured and predicted phases of these elements, in the same method. Most of those were relaxed by a learned potential and then loosely by DFT, which in a few left the potential's cell as it was.", "In our tests the cohesive energies of 22 transition metals missed by 0.4 eV per atom on average, and a compound carries its elements' errors in proportion.", "The states at the Fermi level are averaged over about 0.1 eV.", "Our list of phases has no other structure of this formula, so none was compared.", "r²SCAN can give a metal moments that are too large, or that the real one lacks, and can choose the wrong order."], "values": {"formation_energy_eV_per_atom": -0.628, "energy_above_hull_meV_per_atom": 5, "cohesive_energy_eV_per_atom": 3.75, "band_gap_eV": 0.0, "states_at_fermi_level_per_eV_per_atom": 0.34, "unenhanced_sommerfeld_coefficient_mJ_per_K2_per_mol_of_atoms": 0.79, "density_g_per_cm3": 6.78, "volume_Å3_per_atom": 20.45, "magnetic_order": "ferromagnetic", "kind_of_order_is_decided_in_this_method": true, "net_moment_μB_per_formula_unit": 2.82, "dimensions_of_bonding": 3, "is_polar": false, "nearest_neighbours_Å": {"Mn–Ga": 2.6, "La–Ga": 3.21}, "neighbours": {"La": "12 Ga at 3.21 Å [distorted cuboctahedron]", "Mn": "6 Ga at 2.60 Å [octahedron]", "Ga": "1 Mn at 2.60 Å, 4 Ga at 2.71 Å and 4 La at 3.21 Å"}, "shortest_distances_of_other_pairs_Å": {"La–Mn": 3.91}, "lowest_mixture_of_other_formulas": [{"formula": "La3Ga8", "space_group": "Immm", "share_of_atoms": 0.611, "formation_energy_eV_per_atom": -0.727, "structure_is_from": "Alexandria"}, {"formula": "MnGa", "space_group": "P4/mmm", "share_of_atoms": 0.222, "formation_energy_eV_per_atom": -0.236, "structure_is_from": "the Materials Project"}, {"formula": "LaGa2", "space_group": "P6/mmm", "share_of_atoms": 0.167, "formation_energy_eV_per_atom": -0.819, "structure_is_from": "the Materials Project"}], "energy_above_that_mixture_meV_per_atom": 5}, "structure": {"cell": {"a": 9.03}, "sites": [["La", "8c", 0.25, 0.25, 0.25], ["Mn", "4a", 0, 0, 0], ["Ga", "24e", 0.2877, 0, 0]], "relaxed_in": "r²SCAN", "before_relaxation": {"source": "a calculated one from the Open Quantum Materials Database", "space_group": "Fm-3m", "cell": {"a": 8.921}, "sites": [["La", "8c", 0.25, 0.25, 0.25], ["Mn", "4a", 0, 0, 0], ["Ga", "24e", 0.2812, 0, 0]]}}, "notes_on_the_results": {"notes": ["The formation energy is relative to double hcp La, antiferromagnetic δ-Mn (lower in r²SCAN than its usual form) and α-Ga.", "The relaxed crystal is itself among the listed phases, one built by analogy with a form of Sm₂MnGa₆."]}, "run_times": {"relaxation_and_ground_state": ["The learned potential PET-OMat, first guess at the structure, which DFT may not use (9 atoms): 7 s on 4 vCPUs (Intel Xeon).", "r²SCAN single point, 4 runs (9 atoms, spin-polarised): from 7 s (4×4×4 k-mesh) to 16 s (8×8×8 k-mesh, light settings) on 4 vCPUs (AMD EPYC), summing to 46 s.", "r²SCAN single point, 5 runs (spin-polarised): from 7 s (18 atoms, 108 k-points, light settings) to 29 s (36 atoms, 128 k-points) on 16 vCPUs (AMD EPYC), summing to 88 s.", "r²SCAN relaxation, 3 runs (spin-polarised): from 10 s (9 atoms, 6×6×6 k-mesh, 5 steps) to 29 s (36 atoms, 64 k-points, 3 steps) on 16 vCPUs (AMD EPYC), summing to 56 s.", "r²SCAN relaxation (18 atoms, 108 k-points, spin-polarised, 5 steps): 5.4 min on 16 vCPUs (AMD EPYC).", "r²SCAN single point, 2 runs (18 atoms, 256 k-points, spin-polarised): 2.7 to 3.2 min each on 16 vCPUs (AMD EPYC).", "r²SCAN single point with band energies (9 atoms, 8×8×8 k-mesh, bands at 68 k-points, spin-polarised): 8 s on 16 vCPUs (AMD EPYC).", "Together these used 3.7 vCPU-hours."]}}